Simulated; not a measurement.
{"formula": "SrGe", "space_group": "Cmcm", "property": "core-level shift in X-ray photoemission", "of": {"line": "Ge 3d", "reference": "germanium, in space group 227"}, "method": {"name": "r²SCAN without spin–orbit coupling, with a core electron lifted to the Fermi level on one atom in a supercell of 32 atoms, and the valence electrons relaxed (ΔSCF). Our own script subtracts the reference crystal's result", "program": "VASP 6.6.1, with our DFT code and pydefect 0.10.1 for a charged supercell's images", "known_error": "In our tests on 43 lines of metals it missed the measured shifts by 0.3 eV on average, and Pd's and Pt's in intermetallics were about 0.6 too high."}, "notes": ["The reference is counted from its valence band's top, so the shift is higher than it would be from its Fermi level, by up to its gap. The reference's hole is corrected for its periodic images, and that is subtracted with it.", "A positive shift is a higher binding energy than the reference's. The initial-state part is from the level's depth in the ground state, and the screening part is positive where the hole is screened less well than in the reference. Satellites, vibrations and surfaces are left out.", "The level's depth is from the crystal's own cell, and the screening part from two runs of the supercell with the same settings, with the hole and without. There the hole's atom is a species of its own, and the others may have softer PAW files.", "The reference was calculated at its measured structure."], "caution": "The crystal's structure or ground state is in some doubt; see the notes after the results.", "structure": {"cell": {"a": 4.829, "b": 11.385, "c": 4.19}, "sites": [["Sr", "4c", 0, 0.1364, 0.25], ["Ge", "4c", 0, 0.4297, 0.25]], "relaxed_in": "r²SCAN", "starting_structure": "a measured one from the Crystallography Open Database"}, "values": {"binding_energy_from_the_fermi_level_eV": 28.82, "binding_energy_shift_eV": -0.54, "initial_state_part_eV": -0.29, "screening_part_eV": -0.24, "counted_from": "the Fermi level", "reference_counted_from": "the valence band's top"}, "ground_state": {"method": "r²SCAN", "program": "our DFT code", "energy_above_hull_meV_per_atom": 0, "magnetic_order": "none"}, "notes_on_the_results": {"notes": ["The remaining notes are on the crystal's structure and ground state.", "Learned potentials relaxed some other structures of this formula and put them higher, and DFT didn't calculate them, so one may still be lower."]}, "run_times": {"this_property": ["Our DFT code, r²SCAN DFPT permittivity and Born charges with their ground state (2 atoms, 9×9×9 k-mesh, further k-points of its own for the field's response): 6 s on 4 vCPUs (AMD EPYC).", "pydefect, image-charge correction: 3 s on 4 vCPUs (AMD EPYC).", "Its runs, timed or not, include those on its reference."]}}